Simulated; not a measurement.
{"formula": "Li2TlAgCl6", "space_group": "R3", "property": "orbital make-up of the electronic states", "method": {"name": "r²SCAN, with Löwdin's projections of the states", "program": "our DFT code", "known_error": "In our tests on 61 crystals, our DFT code and VASP agreed within 0.05 eV on a centre and 1 point on a share nine times in ten, but another choice of orbitals often changes a share by 10 to 60% of itself, and typically moves a centre by 0.1 eV, or by 0.3 for an early metal's d and 0.7 for a metal's p."}, "notes": ["Our DFT code projects the states on free atoms' orbitals, made orthogonal by Löwdin's method, and our own script averages over energy, so counts and shares are approximate.", "A shell's centre is the mean energy of the middle 80% of its filled states, over all its element's atoms, and its marks are the means around their 10% and 90% points. Its count includes its share of the bonds, so a formally empty shell has one too.", "Energies are from the valence-band top, and states are counted down to −12 eV, or −17 for Tl 6s, Tl 6p and Cl 3p. A shell may have gaps between its marks, so its centre is a mean and needn't be a level. Weight in a distant band can pull a mark far out, and the centre too.", "The shares of the highest filled and the lowest empty state are means over any states that are degenerate with them. Those within 0.3 eV can differ, since a flatter band nearby can outweigh that state.", "The rest of the states lies in shells that aren't named, such as most elements' outer s, or in no orbital, as between the atoms. Most metals' empty p shells aren't projected on, so their neighbours' counts and shares take in part of that weight.", "These states are calculated without spin–orbit coupling, which would split Tl 6p.", "The remaining notes are on the crystal's structure and ground state.", "r²SCAN puts Cu's and Ag's filled d levels too high, so such a compound's gap is typically 1 to 2 eV too narrow, and can close."], "values": {"filled_shells": {"Tl 6s": {"electrons_per_atom": 1.1, "centre_eV": -6.38, "lower_mark_eV": -12.2, "upper_mark_eV": -4.6}, "Tl 6p": {"electrons_per_atom": 1.3, "centre_eV": null, "lower_mark_eV": null, "upper_mark_eV": -2.3}, "Ag 4d": {"electrons_per_atom": 9.9, "centre_eV": -1.51, "lower_mark_eV": -3.1, "upper_mark_eV": -0.2}, "Cl 3p": {"electrons_per_atom": 5.5, "centre_eV": -2.32, "lower_mark_eV": -3.9, "upper_mark_eV": -1.0}}, "shares_within_0.3_eV_of_the_valence_band_top_percent": {"Ag 4d": 50, "Cl 3p": 47, "Tl 6p": 1, "the rest": 2}, "shares_within_0.3_eV_of_the_conduction_band_bottom_percent": {"Cl 3p": 44, "Tl 6s": 39, "Ag 4d": 1, "the rest": 16}, "shares_of_the_highest_filled_state_percent": {"Cl 3p": 51, "Ag 4d": 47, "the rest": 1}, "shares_of_the_lowest_empty_state_percent": {"Cl 3p": 39, "Tl 6s": 38, "the rest": 23}}, "structure": {"cell": {"a": 6.553, "c": 18.012}, "sites": [["Li", "3a", 0, 0, 0], ["Li", "3a", 0, 0, 0.4949], ["Tl", "3a", 0, 0, 0.6887], ["Ag", "3a", 0, 0, 0.202], ["Cl", "9b", 0.0038, 0.3181, 0.0923], ["Cl", "9b", 0.0112, 0.6374, 0.2598]], "relaxed_in": "r²SCAN", "starting_structure": "a calculated one from the Alexandria database"}, "ground_state": {"method": "r²SCAN", "program": "our DFT code", "energy_above_hull_meV_per_atom": 6, "magnetic_order": "none"}, "notes_on_the_results": {"notes": ["Part of Tl 6p lies far down, among the s bands, which pull its lower mark down to −14.7 eV, and can pull its centre too, which comes out at −7.50 eV, so neither is given as a value."]}, "run_times": {"this_property": ["Our DFT code, r²SCAN single point with density of states (10 atoms, 5×5×5 k-mesh, 10×10×10 k-mesh for the density of states): 23 s on 16 vCPUs (Intel Xeon)."]}}